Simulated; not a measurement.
{"formula": "Mn3(AsO4)(OH)4", "space_group": "Pnma", "property": "altermagnetism and spin splitting", "method": {"name": "r²SCAN+U (U = 1.7 eV on Mn)", "program": "dft", "known_error": "Its classing of a given order agreed with a second analysis for all 137 antiferromagnets in our tests, and r²SCAN overstated the largest splitting by 40% in the one metal that we set against photoemission (Yang et al., arXiv:2405.12575)."}, "notes": ["The remaining notes are on the crystal's structure and ground state.", "In our tests on oxides of divalent Mn or Ni, the gap in r²SCAN with a U was mostly too narrow, by up to 1.8 eV.", "r²SCAN+U can choose the wrong magnetic order, or give one to a crystal that really has none."], "values": {"is_altermagnet": true, "largest_spin_moment_within_a_sphere_μB": 4.23, "wave_type": "d", "mean_splitting_in_the_top_1_eV_of_filled_states_eV": 0.001, "mean_splitting_in_the_bottom_1_eV_of_empty_states_eV": 0.0, "largest_splitting_in_those_filled_states_eV": 0.008, "is_clearly_below_other_sorts_of_order": true, "best_other_order_less_best_altermagnet_meV_per_magnetic_atom": 0.7}, "structure": {"cell": {"a": 9.513, "b": 13.084, "c": 5.371}, "sites": [["Mn", "4a", 0, 0, 0], ["Mn", "8d", 0.0228, 0.1305, 0.4849], ["H", "8d", 0.1762, 0.1357, 0.0505], ["H", "8d", 0.2003, 0.522, 0.6966], ["As", "4c", 0.3489, 0.25, 0.5247], ["O", "4c", 0.1707, 0.25, 0.5546], ["O", "4c", 0.3995, 0.25, 0.2206], ["O", "8d", 0.0901, 0.6441, 0.1708], ["O", "8d", 0.0991, 0.5053, 0.6883], ["O", "8d", 0.143, 0.0821, 0.1592]], "relaxed_in": "r²SCAN+U (U = 1.7 eV on Mn)", "starting_structure": "a measured one from the Crystallography Open Database"}, "ground_state": {"method": "r²SCAN+U", "program": "dft", "energy_above_hull_meV_per_atom": 0, "magnetic_order": "antiferromagnetic"}, "notes_on_the_results": {"notes": ["In the calculated order, spins are opposed in all of the Mn2–Mn2 pairs at 3.13 Å and in none of the Mn1–Mn2 pairs at 3.26 Å. An element's sites are numbered as they come in the structure. The real crystal's pattern can be another.", "It is an altermagnet, of d-wave type. No translation or inversion takes one spin's atoms to the other's, but a twofold screw rotation does. So the two spins' bands are split, with a sign that changes across two surfaces through Γ. Of the orders that were searched, the best that isn't an altermagnet lies 3.6 meV per Mn higher. That compares the best order of each sort on the structure and k-points of the search's rougher runs, and so leaves out what each gains by relaxing. An order that alternates from cell to cell is no altermagnet. For each of the 7 distinct ways to double the cell, the one that is most like this order was also run, with no atom moved from this order's own relaxed structure. The lowest of those, which alternates across the (100) planes, lies 0.7 meV per Mn higher. The energy that is given for the best other order counts the lowest of the doubled cells too.", "The splittings leave out spin–orbit coupling, and are between each band and the same band of the other spin at its k-point. A mean splitting is over a mesh of 251 k-points that is skewed to keep off the planes where symmetry allows no splitting. The largest splitting found in the top 1 eV of the filled states is 0.008 eV, between −0.98 and −0.97 eV from the valence top, at a point near k = (0.38, 0.17, 0.12). Bands are paired in order of energy, which understates a splitting where they cross. Here k is in the reciprocal axes of the conventional cell."]}, "run_times": {"this_property": ["r²SCAN+U single point with band energies (64 atoms, 60 k-points, bands at 125 k-points, spin-polarised): 3.5 min on 16 vCPUs (Intel Xeon).", "r²SCAN+U single point, 8 runs (spin-polarised): from 42 s (64 atoms, 48 k-points) to 4.6 min (128 atoms, 24 k-points) on 16 vCPUs, summing to 23 min.", "Together these used 7.1 vCPU-hours."]}}